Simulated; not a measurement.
{"formula": "Y3Rh2Ga4", "space_group": "C2/m", "property": "electric field gradients and quadrupole couplings", "method": {"name": "r²SCAN", "program": "dft", "known_error": "In our tests on 74 crystals, 83 quadrupole couplings of various elements lay typically 10% from the measured ones, and within 25% four times in five, though small ones can be far off."}, "notes": ["The gradients are for atoms at rest. Vzz is the tensor's principal value of largest size. A coupling is the size of eQVzz/h, for the isotope's tabulated quadrupole moment Q (Stone, IAEA, INDC(NDS)-0833, 2021). A site's number counts its element's sites in the structure's order."], "caution": "Some of these results are doubtful; see the notes after them.", "values": {"sites": {"Y1": {"Vzz_1e21_V_per_m2": -6.08, "asymmetry": 0.73}, "Y2": {"Vzz_1e21_V_per_m2": -3.8, "asymmetry": 0.78}, "Rh": {"Vzz_1e21_V_per_m2": 12.4, "asymmetry": 0.49}, "Ga1": {"Vzz_1e21_V_per_m2": 8.03, "asymmetry": 0.55, "Vzz_axis": "at 86° to its shortest bond (to Rh)", "isotope": "69Ga", "quadrupole_coupling_size_MHz": 33.2, "highest_NQR_line_MHz": 17.4}, "Ga2": {"Vzz_1e21_V_per_m2": 9.72, "asymmetry": 0.44, "Vzz_axis": "at 88° to its shortest bond (to Rh)", "isotope": "69Ga", "quadrupole_coupling_size_MHz": 40.2, "highest_NQR_line_MHz": 20.7}}}, "structure": {"cell": {"a": 10.804, "b": 4.211, "c": 8.509, "beta": 112.65}, "sites": [["Y", "2a", 0, 0, 0], ["Y", "4i", 0.3148, 0, 0.36], ["Rh", "4i", 0.3985, 0, 0.7336], ["Ga", "4i", 0.0216, 0, 0.3593], ["Ga", "4i", 0.2661, 0, 0.9251]], "relaxed_in": "r²SCAN", "starting_structure": "a calculated one from the Alexandria database"}, "ground_state": {"method": "r²SCAN", "program": "dft", "energy_above_hull_meV_per_atom": 52, "magnetic_order": "none"}, "notes_on_the_results": {"notes": ["By Löwdin's projections, Ga1's p orbital along the axis of Vzz holds 0.72 electrons, and the two across it 0.83 each on average; Ga2's p orbital along the axis of Vzz holds 0.68 electrons, and the two across it 0.83 each on average. These counts move charge from anions to cations, so they compare only between sites with like neighbours, and to about 0.03 electron. In our tests an imbalance of under 0.2 electron followed the gradient poorly.", "At Y1, Y2 and Rh, a coarser mesh of k-points may change the gradient by up to a quarter, or by 0.04 × 10²¹ V/m² where it is small."]}, "run_times": {"this_property": ["r²SCAN single point with electric field gradients, 2 runs (9 atoms): 25 s (1,152 k-points) and 37 s (2,304 k-points) on 16 vCPUs (AMD EPYC).", "r²SCAN single point (9 atoms, 540 k-points): 17 s on 16 vCPUs (AMD EPYC).", "Together these used 21 vCPU-minutes."]}}